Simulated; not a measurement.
{"material": "amorphous As₃₉Ge₁₉S₄₂", "family": "infrared chalcogenide glasses", "design": {"base": "S", "second": "As", "second_percent": 39, "third": "Ge", "third_percent": 19, "fourth": null, "fourth_percent": 0}, "nominal_atomic_percent": {"As": 39.0, "Ge": 19.0, "S": 42.0}, "method": "One cell of this glass, which learned potentials quenched from the melt and DFT then relaxed. One cell's values scatter about the glass's. The melts were cooled under a load, which was chosen to bring six trial glasses near their measured densities. So fast a quench leaves more disorder than a real glass has, and the composition may really crystallise or unmix. VASP then calculated the cells in r²SCAN+rVV10 at one k-point, without spin. A cell counts as relaxed if no force is over 0.15 eV/Å. A learned potential proposes how the ions follow a strain or a field, and directions in which it slides are pinned. That can leave one cell's modulus a fifth too high. The moduli are Voigt's averages, an upper bound. Neighbours are counted within 0.4 Å of the sum of their covalent radii but not across four-membered rings, and their means are over the atoms. The mean bond length averages each kind of bond's median. The formation energy is from the elements' crystals and molecules, whose runs had their own cutoff and k-meshes, with no correction. The electrons' responses are plain r²SCAN's. The spectrum is of independent electrons on a finer mesh, with the empty bands raised by HSE06's shift. Tauc's line is fitted where α is 100,000 to 400,000 per cm. The index is at 1550 nm, from that spectrum alone. The index leaves out the defects' absorption, below the Tauc gap or under 0.25 eV in r²SCAN. A nearly gapless cell's index can be a fifth from the others'.", "check_against_measurements": {"summary": "Against measurements on chalcogenide films and glasses, this method's mean error, and its root-mean-square error in a change, were: density 3% low and 4% (32 cases, and 1 with no value); Young's modulus 14% low and 20% (32 cases); index 7% high and 11% (18 cases); dielectric constant κ 4% high and 24% (8 cases, and 2 with no value); Tauc gap 22% low and 29% (27 cases). Over amorphous materials of all sorts, they were 1% high and 2% for 50 bond lengths, and 1% high and 13% for 53 coordination numbers. Between like materials the Tauc gap did no better than predicting no change. There were too few cases to judge dielectric constant κ. No formation energy or thermal conductivity was compared.", "properties": {"density": {"bar": "met", "least_change_taken_as_resolved": "10%"}, "Young's modulus": {"bar": "missed, with an error in a change of 20%, against a bar of 13% and 44% for predicting no change", "least_change_taken_as_resolved": "22%"}, "refractive index": {"bar": "missed, with an error in a change of 11%, against a bar of 3.5% and 22% for predicting no change", "least_change_taken_as_resolved": "13%"}, "mean bond length": {"bar": "missed, with an error in a change of 2.7% among films, against a bar of 2% and 22% for predicting no change", "least_change_taken_as_resolved": "4%"}, "mean coordination number": {"bar": "missed, with an error in a change of 13% (15% among films), against a bar of 10% and 69% for predicting no change", "least_change_taken_as_resolved": "17%"}}, "failed": {"Tauc gap, between like materials": "an error in a change of 29%, against a bar of 9% and 24% for predicting no change"}}, "atoms_in_the_cell": {"As": 38, "Ge": 19, "S": 41}, "density_g_per_cm3": 3.605, "youngs_modulus_gpa": 24.245, "mean_coordination": 2.776, "mean_bond_length_angstrom": 2.344, "formation_energy_ev_per_atom": -0.104, "static_dielectric_constant": 9.316, "refractive_index": 2.726, "tauc_gap_ev": 1.5, "bulk_modulus_gpa": 17.835, "shear_modulus_gpa": 9.519, "electronic_dielectric_constant": 7.039, "hse06_gap_between_levels_at_gamma_ev": 1.256, "failures": [], "structure_from_the_learned_potential": {"cubic_cell_side_angstrom": 13.628, "positions_angstrom": {"As": [[0.334, 10.818, 11.219], [8.846, 1.335, 3.636], [8.42, 3.777, 0.847], [6.462, 13.475, 5.325], [6.306, 2.03, 11.435], [9.553, 2.658, 5.608], [4.563, 13.173, 2.347], [12.852, 10.955, 8.934], [13.523, 8.587, 8.547], [7.386, 9.138, 9.466], [4.512, 13.303, 8.646], [12.208, 3.404, 0.349], [10.079, 12.922, 4.528], [5.913, 8.213, 11.242], [9.948, 13.344, 6.968], [1.441, 10.817, 5.861], [7.587, 0.151, 7.541], [9.155, 7.078, 11.108], [4.049, 13.432, 6.191], [2.052, 13.374, 2.736], [0.306, 4.835, 12.878], [0.75, 12.366, 7.647], [12.055, 8.758, 12.097], [3.241, 9.426, 9.026], [6.667, 11.857, 0.014], [7.582, 2.558, 7.048], [5.33, 6.085, 5.995], [7.966, 8.73, 12.576], [2.929, 2.818, 0.735], [1.786, 3.491, 2.78], [8.476, 10.708, 11.031], [8.839, 3.296, 9.193], [1.891, 0.6, 0.452], [1.426, 8.685, 10.541], [9.884, 10.959, 7.591], [1.882, 8.706, 7.076], [10.76, 6.231, 12.849], [10.109, 3.746, 12.675]], "Ge": [[0.639, 3.798, 9.032], [7.833, 10.295, 6.419], [0.861, 9.098, 1.997], [3.87, 4.372, 3.699], [10.281, 8.754, 4.79], [11.573, 9.456, 1.665], [2.647, 11.796, 9.062], [12.066, 4.088, 8.022], [3.573, 8.462, 0.093], [6.614, 4.556, 11.231], [3.995, 5.1, 9.267], [0.748, 2.913, 11.28], [5.009, 1.87, 1.758], [6.968, 1.872, 0.176], [3.204, 1.693, 9.049], [10.981, 5.515, 5.72], [13.14, 1.163, 0.073], [4.16, 7.9, 3.264], [11.166, 1.462, 2.851]], "S": [[6.194, 10.267, 7.93], [5.255, 6.626, 8.216], [12.142, 0.335, 4.486], [2.822, 2.054, 11.239], [10.949, 10.309, 13.333], [3.287, 5.17, 5.687], [4.373, 5.209, 11.42], [10.92, 2.385, 8.871], [1.751, 1.591, 3.996], [8.389, 8.181, 5.787], [10.745, 5.887, 7.928], [12.442, 5.685, 11.395], [1.905, 7.866, 3.522], [11.334, 10.355, 5.961], [2.044, 12.312, 11.112], [9.631, 9.246, 2.71], [1.364, 2.092, 7.817], [11.416, 0.153, 1.001], [1.917, 10.153, 0.416], [9.141, 4.737, 4.772], [12.61, 4.008, 5.829], [7.973, 13.576, 0.767], [7.039, 11.395, 4.643], [11.872, 7.216, 4.654], [11.95, 3.6, 2.524], [8.362, 1.555, 10.573], [4.869, 5.935, 2.468], [13.042, 10.596, 2.879], [10.709, 8.584, 10.32], [4.549, 9.787, 12.037], [1.844, 5.655, 8.866], [4.949, 9.344, 1.856], [6.772, 12.152, 11.411], [4.574, 12.737, 0.123], [5.456, 2.806, 3.774], [4.727, 3.194, 8.395], [7.108, 5.264, 13.419], [12.875, 7.663, 1.301], [12.874, 1.233, 11.493], [4.929, 8.23, 5.332], [3.67, 11.276, 5.686]]}}, "structure_relaxed_by_dft": {"cubic_cell_side_angstrom": 13.666, "positions_angstrom": {"As": [[0.21, 10.583, 10.752], [8.845, 1.343, 3.702], [8.465, 3.781, 0.876], [6.441, 13.552, 5.425], [6.344, 2.097, 11.442], [9.627, 2.662, 5.65], [4.616, 13.2, 2.317], [12.801, 10.843, 8.538], [13.545, 8.473, 8.166], [7.479, 9.128, 9.508], [4.448, 13.29, 8.822], [12.251, 3.449, 0.425], [10.04, 12.958, 4.612], [6.002, 8.184, 11.274], [9.91, 13.343, 7.071], [1.57, 10.837, 5.706], [7.55, 0.184, 7.632], [9.448, 7.261, 11.141], [4.035, 13.499, 6.327], [2.11, 13.356, 2.687], [0.382, 4.877, 13.073], [0.77, 12.336, 7.48], [12.397, 9.211, 12.311], [3.231, 9.387, 8.93], [6.661, 11.884, 13.625], [7.617, 2.589, 7.076], [5.365, 6.097, 5.971], [8.069, 8.799, 12.605], [2.922, 2.85, 0.785], [1.776, 3.425, 2.853], [8.572, 10.758, 11.027], [8.902, 3.302, 9.198], [1.896, 0.617, 0.442], [1.344, 8.472, 10.257], [9.813, 10.94, 7.617], [1.98, 8.711, 6.903], [10.74, 6.172, 13.013], [10.162, 3.746, 12.698]], "Ge": [[0.636, 3.885, 9.122], [7.785, 10.305, 6.425], [0.828, 9.07, 2.009], [3.879, 4.365, 3.698], [10.253, 8.8, 4.806], [11.589, 9.602, 1.777], [2.552, 11.759, 9.063], [12.111, 4.138, 8.085], [3.564, 8.4, 0.034], [6.686, 4.656, 11.299], [4.062, 5.075, 9.266], [0.776, 3.004, 11.377], [5.034, 1.877, 1.738], [6.986, 1.888, 0.138], [3.158, 1.672, 9.154], [11.012, 5.576, 5.776], [13.188, 1.217, 0.132], [4.146, 7.901, 3.245], [11.17, 1.464, 2.908]], "S": [[6.237, 10.318, 8.033], [5.366, 6.58, 8.22], [12.119, 0.337, 4.584], [2.798, 1.983, 11.349], [11.079, 10.601, 13.489], [3.323, 5.158, 5.7], [4.354, 5.187, 11.428], [10.974, 2.38, 8.861], [1.838, 1.478, 4.031], [8.355, 8.189, 5.764], [10.73, 5.899, 8.0], [12.571, 5.874, 11.657], [1.879, 7.754, 3.454], [11.293, 10.44, 5.962], [1.685, 12.184, 11.129], [9.614, 9.413, 2.748], [1.283, 2.072, 7.97], [11.454, 0.181, 1.047], [1.791, 10.057, 0.32], [9.172, 4.759, 4.842], [12.694, 4.116, 5.897], [7.954, 13.597, 0.745], [6.977, 11.465, 4.699], [11.875, 7.287, 4.688], [11.89, 3.617, 2.595], [8.418, 1.564, 10.599], [4.87, 5.938, 2.453], [13.14, 10.61, 3.01], [11.058, 8.762, 10.502], [4.558, 9.75, 12.03], [1.94, 5.663, 8.759], [4.858, 9.389, 1.842], [6.82, 12.176, 11.402], [4.545, 12.719, 0.088], [5.502, 2.828, 3.745], [4.698, 3.122, 8.392], [7.183, 5.308, 13.547], [12.758, 7.723, 1.383], [12.892, 1.364, 11.577], [4.906, 8.254, 5.328], [3.814, 11.351, 5.707]]}}, "run_times": ["melt and quench on a learned NEP in LAMMPS, and an anneal on PET-MAD-S 1.6, 6 runs (98 to 102 atoms): 1,149 to 1,308 s each on 4 vCPUs (AMD EPYC).", "r²SCAN+rVV10 relaxation in VASP, 6 runs (98 to 102 atoms): 512 to 1,078 s each on 16 vCPUs (AMD EPYC, Intel Xeon).", "r²SCAN response to a field in VASP, 4 runs (98 to 102 atoms): 1,284 to 3,740 s each on 16 vCPUs (AMD EPYC, Intel Xeon).", "r²SCAN+rVV10 force constants in VASP, 4 runs (98 to 102 atoms): 509 to 898 s each on 16 vCPUs (AMD EPYC, Intel Xeon).", "r²SCAN+rVV10 elastic constants in VASP, 6 runs (98 to 102 atoms): 648 to 1,303 s each on 16 vCPUs (AMD EPYC, Intel Xeon).", "HSE06 levels in VASP, 4 runs (98 to 102 atoms): 134 to 223 s each on 16 vCPUs (AMD EPYC).", "r²SCAN optical spectrum in VASP, 4 runs (98 to 102 atoms): 368 to 629 s each on 16 vCPUs (AMD EPYC, Intel Xeon)."]}